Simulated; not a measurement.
{"series": "Crystals in F-43m with 1 Ga, 1+1 Li and 1 X in the primitive cell: Hall coefficients", "what_changes": "the element X, and at times its site or the structure's type", "about": "These values are gathered from the members' own records, and the series may have further members that aren't given here. A pair of members is compared in the methods that have both. The methods disagree on it if two put it in opposite orders, each by more than any stated margin, and it's otherwise too close to tell if one is within that margin. Signs are counted likewise. A percentage is null where the mean size is within the margin. Agreement between methods doesn't show that they're right.", "quantities": [{"quantity": "the mean weak-field Hall coefficient at 295 K, for equal mean free paths, in 1e-10 m³/C", "methods_and_checks": ["Plane-wave PAW DFT, on perfect crystals at zero pressure, some of which may really be disordered, or stable only at another pressure or temperature. The main method is r²SCAN. Every method takes the main one's 0 K lattice. The transport is semiclassical, and the scattering isn't calculated: all states are assumed to have equal paths. The mean is a third of the Hall tensor's trace, and is negative for electrons. Our Hall coefficients missed their lab check, which was fixed beforehand for equal paths. In 15 nonmagnetic compounds at room temperature, two of them silicides and none an aluminide, the main method's differed from the measured ones by a median 59%, with one sign wrong, and 5 of 14 elements' signs were wrong too. For equal times the compounds' differed by 57%, with no sign wrong. With the phonons' own scattering they differed by 39%, with no sign wrong, in the 14 that gave a value. Most of the measurements are of films or were read off figures, and three doubtful ones were left out. Other studies of three of our worst misses, which we looked for only afterwards, differ from those used by up to tenfold and lie nearer to ours, so these figures may overstate our errors up to twofold."], "members": [{"member": "Li2RhGa (F-43m)", "note": "In HSE06 the program warned of a possible lower state, with a gap or unpaired spins, though true metals can get that warning too. None was searched for. The mean Hall coefficient's sign depends on the scattering: r²SCAN's for equal paths is the opposite of that for equal times and the phonons' own scattering in r²SCAN, PBEsol and RPBE, and so may be wrong. In r²SCAN its bands' parts of the mean Hall coefficient for equal paths nearly cancel, so unequal scattering could change even its sign.", "r²SCAN": -0.294, "PBEsol": -0.299, "LAK": -0.265, "HSE06": -0.255, "r²SCAN with spin–orbit coupling": -0.294}, {"member": "Li2PdGa (F-43m)", "note": "The mean Hall coefficient's sign depends on the scattering: r²SCAN's for equal paths is the opposite of that for equal times and the phonons' own scattering in r²SCAN, PBEsol and RPBE, and so may be wrong. In r²SCAN its bands' parts of the mean Hall coefficient for equal paths nearly cancel, so unequal scattering could change even its sign.", "r²SCAN": -0.071, "PBEsol": -0.075, "LAK": -0.045, "HSE06": -0.05, "r²SCAN with spin–orbit coupling": -0.072}, {"member": "Li2IrGa (F-43m)", "note": "In HSE06 the program warned of a possible lower state, with a gap or unpaired spins, though true metals can get that warning too. None was searched for. The mean Hall coefficient's sign depends on the scattering: r²SCAN's for equal paths is the opposite of that for equal times and the phonons' own scattering in r²SCAN, PBEsol and RPBE, and so may be wrong. In r²SCAN its bands' parts of the mean Hall coefficient for equal paths nearly cancel, so unequal scattering could change even its sign.", "r²SCAN": -0.456, "PBEsol": -0.459, "LAK": -0.456, "HSE06": -0.4, "r²SCAN with spin–orbit coupling": -0.663}, {"member": "Li2PtGa (F-43m)", "note": "The mean Hall coefficient's sign depends on the scattering: r²SCAN's for equal paths is the opposite of that for equal times and the phonons' own scattering in r²SCAN, PBEsol and RPBE, and so may be wrong. In r²SCAN its bands' parts of the mean Hall coefficient for equal paths nearly cancel, so unequal scattering could change even its sign.", "r²SCAN": -0.272, "PBEsol": -0.282, "LAK": -0.272, "HSE06": -0.207, "r²SCAN with spin–orbit coupling": -0.325}, {"member": "Li2AuGa (F-43m)", "note": "In HSE06 the program warned of a possible lower state, with a gap or unpaired spins, though true metals can get that warning too. None was searched for.", "r²SCAN": 0.543, "PBEsol": 0.54, "LAK": 0.553, "HSE06": 0.555, "r²SCAN with spin–orbit coupling": 0.564}], "agreement": {"margin": 0.05, "all methods": {"on_each_member's_sign": {"agree": 4, "disagree": 0, "too_close_to_tell": 1}, "on_each_pair's_order": {"agree": 9, "disagree": 0, "too_close_to_tell": 1}}, "PBEsol against r²SCAN": {"on_each_member's_sign": {"agree": 5, "disagree": 0}, "on_each_pair's_order": {"agree": 9, "disagree": 0, "too_close_to_tell": 1}, "mean_difference": -0.005, "mean_absolute_difference_as_percent_of_the_mean_size": 1.5, "mean_absolute_difference_in_changes_between_members_as_percent_of_their_mean_size": 0.7}, "LAK against r²SCAN": {"on_each_member's_sign": {"agree": 4, "disagree": 0, "too_close_to_tell": 1}, "on_each_pair's_order": {"agree": 9, "disagree": 0, "too_close_to_tell": 1}, "mean_difference": 0.013, "mean_absolute_difference_as_percent_of_the_mean_size": 4.0, "mean_absolute_difference_in_changes_between_members_as_percent_of_their_mean_size": 3.8}, "HSE06 against r²SCAN": {"on_each_member's_sign": {"agree": 4, "disagree": 0, "too_close_to_tell": 1}, "on_each_pair's_order": {"agree": 9, "disagree": 0, "too_close_to_tell": 1}, "mean_difference": 0.0386, "mean_absolute_difference_as_percent_of_the_mean_size": 11.8, "mean_absolute_difference_in_changes_between_members_as_percent_of_their_mean_size": 6.3}, "r²SCAN with spin–orbit coupling against r²SCAN": {"on_each_member's_sign": {"agree": 5, "disagree": 0}, "on_each_pair's_order": {"agree": 9, "disagree": 0, "too_close_to_tell": 1}, "mean_difference": -0.048, "mean_absolute_difference_as_percent_of_the_mean_size": 17.2, "mean_absolute_difference_in_changes_between_members_as_percent_of_their_mean_size": 22.9}}}, {"quantity": "the mean weak-field Hall coefficient at 295 K, for equal relaxation times, in 1e-10 m³/C", "methods_and_checks": ["Plane-wave PAW DFT, on perfect crystals at zero pressure, some of which may really be disordered, or stable only at another pressure or temperature. The main method is r²SCAN. Every method takes the main one's 0 K lattice. The transport is semiclassical, and the scattering isn't calculated: all states are assumed to have equal times. The mean is a third of the Hall tensor's trace, and is negative for electrons. Our Hall coefficients missed their lab check, which was fixed beforehand for equal paths. In 15 nonmagnetic compounds at room temperature, two of them silicides and none an aluminide, the main method's differed from the measured ones by a median 59%, with one sign wrong, and 5 of 14 elements' signs were wrong too. For equal times the compounds' differed by 57%, with no sign wrong. With the phonons' own scattering they differed by 39%, with no sign wrong, in the 14 that gave a value. Most of the measurements are of films or were read off figures, and three doubtful ones were left out. Other studies of three of our worst misses, which we looked for only afterwards, differ from those used by up to tenfold and lie nearer to ours, so these figures may overstate our errors up to twofold."], "members": [{"member": "Li2RhGa (F-43m)", "note": "In HSE06 the program warned of a possible lower state, with a gap or unpaired spins, though true metals can get that warning too. None was searched for. The mean Hall coefficient's sign depends on the scattering: r²SCAN's for equal paths is the opposite of that for equal times and the phonons' own scattering in r²SCAN, PBEsol and RPBE, and so may be wrong. In r²SCAN its bands' parts of the mean Hall coefficient for equal paths nearly cancel, so unequal scattering could change even its sign.", "r²SCAN": 0.206, "PBEsol": 0.183, "LAK": 0.139, "HSE06": 0.2, "r²SCAN with spin–orbit coupling": 0.189}, {"member": "Li2PdGa (F-43m)", "note": "The mean Hall coefficient's sign depends on the scattering: r²SCAN's for equal paths is the opposite of that for equal times and the phonons' own scattering in r²SCAN, PBEsol and RPBE, and so may be wrong. In r²SCAN its bands' parts of the mean Hall coefficient for equal paths nearly cancel, so unequal scattering could change even its sign.", "r²SCAN": 0.551, "PBEsol": 0.55, "LAK": 0.485, "HSE06": 0.508, "r²SCAN with spin–orbit coupling": 0.546}, {"member": "Li2IrGa (F-43m)", "note": "In HSE06 the program warned of a possible lower state, with a gap or unpaired spins, though true metals can get that warning too. None was searched for. The mean Hall coefficient's sign depends on the scattering: r²SCAN's for equal paths is the opposite of that for equal times and the phonons' own scattering in r²SCAN, PBEsol and RPBE, and so may be wrong. In r²SCAN its bands' parts of the mean Hall coefficient for equal paths nearly cancel, so unequal scattering could change even its sign.", "r²SCAN": 0.242, "PBEsol": 0.189, "LAK": 0.225, "HSE06": 0.228, "r²SCAN with spin–orbit coupling": 0.122}, {"member": "Li2PtGa (F-43m)", "note": "The mean Hall coefficient's sign depends on the scattering: r²SCAN's for equal paths is the opposite of that for equal times and the phonons' own scattering in r²SCAN, PBEsol and RPBE, and so may be wrong. In r²SCAN its bands' parts of the mean Hall coefficient for equal paths nearly cancel, so unequal scattering could change even its sign.", "r²SCAN": 0.641, "PBEsol": 0.618, "LAK": 0.625, "HSE06": 0.618, "r²SCAN with spin–orbit coupling": 0.619}, {"member": "Li2AuGa (F-43m)", "note": "In HSE06 the program warned of a possible lower state, with a gap or unpaired spins, though true metals can get that warning too. None was searched for.", "r²SCAN": 1.07, "PBEsol": 1.06, "LAK": 1.04, "HSE06": 1.02, "r²SCAN with spin–orbit coupling": 1.03}], "agreement": {"margin": 0.05, "all methods": {"on_each_member's_sign": {"agree": 5, "disagree": 0}, "on_each_pair's_order": {"agree": 9, "disagree": 1}}, "PBEsol against r²SCAN": {"on_each_member's_sign": {"agree": 5, "disagree": 0}, "on_each_pair's_order": {"agree": 9, "disagree": 0, "too_close_to_tell": 1}, "mean_difference": -0.022, "mean_absolute_difference_as_percent_of_the_mean_size": 4.1, "mean_absolute_difference_in_changes_between_members_as_percent_of_their_mean_size": 5.5}, "LAK against r²SCAN": {"on_each_member's_sign": {"agree": 5, "disagree": 0}, "on_each_pair's_order": {"agree": 9, "disagree": 0, "too_close_to_tell": 1}, "mean_difference": -0.0392, "mean_absolute_difference_as_percent_of_the_mean_size": 7.2, "mean_absolute_difference_in_changes_between_members_as_percent_of_their_mean_size": 7.1}, "HSE06 against r²SCAN": {"on_each_member's_sign": {"agree": 5, "disagree": 0}, "on_each_pair's_order": {"agree": 9, "disagree": 0, "too_close_to_tell": 1}, "mean_difference": -0.0272, "mean_absolute_difference_as_percent_of_the_mean_size": 5.0, "mean_absolute_difference_in_changes_between_members_as_percent_of_their_mean_size": 5.5}, "r²SCAN with spin–orbit coupling against r²SCAN": {"on_each_member's_sign": {"agree": 5, "disagree": 0}, "on_each_pair's_order": {"agree": 9, "disagree": 0, "too_close_to_tell": 1}, "mean_difference": -0.0408, "mean_absolute_difference_as_percent_of_the_mean_size": 7.5, "mean_absolute_difference_in_changes_between_members_as_percent_of_their_mean_size": 11.9}}}, {"quantity": "the mean weak-field Hall coefficient at 295 K, for the phonons' own scattering, in 1e-10 m³/C", "methods_and_checks": ["Plane-wave PAW DFT, on perfect crystals at zero pressure, some of which may really be disordered, or stable only at another pressure or temperature. The main method is r²SCAN. The linearised Boltzmann equation was solved at 295 K, at each functional's own 0 K lattice and without spin–orbit coupling, with harmonic phonons and their couplings from density-functional perturbation theory. It leaves out thermal expansion, anharmonicity, defects and all other scattering. The mean is a third of the Hall tensor's trace, and is negative for electrons. Our Hall coefficients missed their lab check, which was fixed beforehand for equal paths. In 15 nonmagnetic compounds at room temperature, two of them silicides and none an aluminide, the main method's differed from the measured ones by a median 59%, with one sign wrong, and 5 of 14 elements' signs were wrong too. For equal times the compounds' differed by 57%, with no sign wrong. With the phonons' own scattering they differed by 39%, with no sign wrong, in the 14 that gave a value. Most of the measurements are of films or were read off figures, and three doubtful ones were left out. Other studies of three of our worst misses, which we looked for only afterwards, differ from those used by up to tenfold and lie nearer to ours, so these figures may overstate our errors up to twofold."], "members": [{"member": "Li2RhGa (F-43m)", "note": "In HSE06 the program warned of a possible lower state, with a gap or unpaired spins, though true metals can get that warning too. None was searched for.", "r²SCAN": 0.402, "PBEsol": 0.33, "RPBE": 0.515}, {"member": "Li2PdGa (F-43m)", "r²SCAN": 0.795, "PBEsol": 0.742, "RPBE": 0.883}, {"member": "Li2IrGa (F-43m)", "note": "In HSE06 the program warned of a possible lower state, with a gap or unpaired spins, though true metals can get that warning too. None was searched for.", "r²SCAN": 0.784, "PBEsol": 0.704, "RPBE": 0.802}, {"member": "Li2PtGa (F-43m)", "r²SCAN": 0.788, "PBEsol": 0.729, "RPBE": 0.798}, {"member": "Li2AuGa (F-43m)", "note": "In HSE06 the program warned of a possible lower state, with a gap or unpaired spins, though true metals can get that warning too. None was searched for.", "r²SCAN": 1.15, "PBEsol": 1.12, "RPBE": 1.17}], "agreement": {"margin": 0.05, "all methods": {"on_each_member's_sign": {"agree": 5, "disagree": 0}, "on_each_pair's_order": {"agree": 7, "disagree": 0, "too_close_to_tell": 3}}, "PBEsol against r²SCAN": {"on_each_member's_sign": {"agree": 5, "disagree": 0}, "on_each_pair's_order": {"agree": 7, "disagree": 0, "too_close_to_tell": 3}, "mean_difference": -0.0588, "mean_absolute_difference_as_percent_of_the_mean_size": 7.5, "mean_absolute_difference_in_changes_between_members_as_percent_of_their_mean_size": 7.9}, "RPBE against r²SCAN": {"on_each_member's_sign": {"agree": 5, "disagree": 0}, "on_each_pair's_order": {"agree": 7, "disagree": 0, "too_close_to_tell": 3}, "mean_difference": 0.0498, "mean_absolute_difference_as_percent_of_the_mean_size": 6.4, "mean_absolute_difference_in_changes_between_members_as_percent_of_their_mean_size": 18.3}}}, {"quantity": "the transverse magnetoresistance at 295 K, in 10 T and for a path of 10 nm, in %", "methods_and_checks": ["Plane-wave PAW DFT, on perfect crystals at zero pressure, some of which may really be disordered, or stable only at another pressure or temperature. The main method is r²SCAN. Every method takes the main one's 0 K lattice. The transport is semiclassical, and the scattering isn't calculated: all states are assumed to have equal paths. It's a mean over three axes at right angles, and has no lab check."], "members": [{"member": "Li2RhGa (F-43m)", "note": "In HSE06 the program warned of a possible lower state, with a gap or unpaired spins, though true metals can get that warning too. None was searched for.", "r²SCAN": 0.59, "PBEsol": 0.6, "LAK": 0.61, "HSE06": 0.63, "r²SCAN with spin–orbit coupling": 0.56}, {"member": "Li2PdGa (F-43m)", "r²SCAN": 0.38, "PBEsol": 0.38, "LAK": 0.4, "HSE06": 0.4, "r²SCAN with spin–orbit coupling": 0.35}, {"member": "Li2IrGa (F-43m)", "note": "In HSE06 the program warned of a possible lower state, with a gap or unpaired spins, though true metals can get that warning too. None was searched for.", "r²SCAN": 0.55, "PBEsol": 0.56, "LAK": 0.55, "HSE06": 0.56, "r²SCAN with spin–orbit coupling": 0.62}, {"member": "Li2PtGa (F-43m)", "r²SCAN": 0.35, "PBEsol": 0.36, "LAK": 0.36, "HSE06": 0.36, "r²SCAN with spin–orbit coupling": 0.29}, {"member": "Li2AuGa (F-43m)", "note": "In HSE06 the program warned of a possible lower state, with a gap or unpaired spins, though true metals can get that warning too. None was searched for.", "r²SCAN": 0.37, "PBEsol": 0.37, "LAK": 0.37, "HSE06": 0.38, "r²SCAN with spin–orbit coupling": 0.34}], "agreement": {"margin": 0.01, "all methods": {"on_each_member's_sign": {"agree": 5, "disagree": 0}, "on_each_pair's_order": {"agree": 7, "disagree": 1, "too_close_to_tell": 2}}, "PBEsol against r²SCAN": {"on_each_member's_sign": {"agree": 5, "disagree": 0}, "on_each_pair's_order": {"agree": 8, "disagree": 0, "too_close_to_tell": 2}, "mean_difference": 0.006, "mean_absolute_difference_as_percent_of_the_mean_size": 1.3, "mean_absolute_difference_in_changes_between_members_as_percent_of_their_mean_size": 4.5}, "LAK against r²SCAN": {"on_each_member's_sign": {"agree": 5, "disagree": 0}, "on_each_pair's_order": {"agree": 8, "disagree": 0, "too_close_to_tell": 2}, "mean_difference": 0.01, "mean_absolute_difference_as_percent_of_the_mean_size": 2.2, "mean_absolute_difference_in_changes_between_members_as_percent_of_their_mean_size": 9.1}, "HSE06 against r²SCAN": {"on_each_member's_sign": {"agree": 5, "disagree": 0}, "on_each_pair's_order": {"agree": 9, "disagree": 0, "too_close_to_tell": 1}, "mean_difference": 0.018, "mean_absolute_difference_as_percent_of_the_mean_size": 4.0, "mean_absolute_difference_in_changes_between_members_as_percent_of_their_mean_size": 10.6}, "r²SCAN with spin–orbit coupling against r²SCAN": {"on_each_member's_sign": {"agree": 5, "disagree": 0}, "on_each_pair's_order": {"agree": 8, "disagree": 1, "too_close_to_tell": 1}, "mean_difference": -0.016, "mean_absolute_difference_as_percent_of_the_mean_size": 9.8, "mean_absolute_difference_in_changes_between_members_as_percent_of_their_mean_size": 39.4}}}]}